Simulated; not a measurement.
{"formula": "Bi3Al5O12", "space_group": "Ia-3d", "property": "point defect", "of": {"defect": "Cr on Al's site", "site": ["Al", "24d", 0.375, 0, 0.25]}, "method": {"name": "HSE06 supercell at one k-point, with the atoms held where r²SCAN left them after a search in PBEsol, and corrected for its size", "program": "VASP 6.6.1, with our DFT code for the band gap and the permittivities, and pydefect 0.10.1 for the correction", "known_error": "Twelve levels of V to Ni in five semiconductors, none an oxide or halide, lay 0.2 eV too near the valence band on average and up to 0.75."}, "notes": ["Where Cr has a partly filled d or f shell, its levels are less sure, since its structures and spins come from semilocal functionals, and a hybrid too can misplace such a shell.", "Only the nearest neighbours are listed, so longer bonds may be left out.", "The remaining notes are on the crystal's structure and ground state.", "With spin–orbit coupling a gap in r²SCAN is usually too narrow, so it needn't be nearer the real one than the gap without."], "caution": "Some of these results are doubtful; see the notes after them.", "values": {"host_band_gap_eV": 4.36, "stable_charges": [3, 2, 1, 0, -1, -3], "transition_levels": [{"charges": "+3/+2", "above_valence_band_eV": 0.4, "below_conduction_band_eV": 3.96}, {"charges": "+2/+1", "above_valence_band_eV": 0.78, "below_conduction_band_eV": 3.58}, {"charges": "+1/0", "above_valence_band_eV": 2.1, "below_conduction_band_eV": 2.26}, {"charges": "0/-1", "above_valence_band_eV": 2.73, "below_conduction_band_eV": 1.63}, {"charges": "-1/-3", "above_valence_band_eV": 3.74, "below_conduction_band_eV": 0.62}]}, "structure": {"cell": {"a": 12.269}, "sites": [["Bi", "24c", 0.125, 0, 0.25], ["Al", "16a", 0, 0, 0], ["Al", "24d", 0.375, 0, 0.25], ["O", "96h", 0.0343, 0.0464, 0.6468]], "relaxed_in": "r²SCAN", "starting_structure": "a calculated one from the Alexandria database"}, "ground_state": {"method": "r²SCAN", "program": "our DFT code", "energy_above_hull_meV_per_atom": 59, "magnetic_order": "none"}, "notes_on_the_results": {"notes": ["Charges from +3 to −3 were calculated, in a supercell of 80 atoms whose images lie 10.6 Å apart. There, at one mean-value k-point, away from Γ, VASP relaxed 37 defect structures with PBEsol, and then, with r²SCAN, the best at each charge that the defect held. A relaxation stops, often at its first step in the second functional, once it is predicted to gain under 4 meV more in the first or 8 meV in the second, and that gain is counted. One that runs out of steps may have up to 50 meV left. The size correction (after Kumagai and Oba) uses a static permittivity of 35. Of two sites it is on the one that is lowest at a charge of +3, by 1.07 eV in PBEsol. Its other charges were started only there, and on another site its levels may differ.", "VASP then ran HSE06 on seven of the defect's structures and on the perfect cell, with the atoms held. Those are the states that were stable in r²SCAN or might become so, with any other spin that lay lowest in PBEsol but that neither of the two could hold, and the hybrid hasn't tested any other charge. The valence-band top is the perfect cell's highest level, moved by r²SCAN's step from its k-point to the true top, and the gap of 4.4 eV is HSE06's by our DFT code. These values leave out spin–orbit coupling, which narrows the ground state's gap by 0.53 eV.", "As the Fermi level rises through the gap, the defect's charge goes from +3 to +2, then +1, then 0, then −1, then −3. (+3/+2) lies 0.40 eV above the valence-band top and 3.96 eV below the conduction-band bottom. (+2/+1) lies 0.78 eV above the valence-band top and 3.58 eV below the conduction-band bottom. (+1/0) lies 2.10 eV above the valence-band top and 2.26 eV below the conduction-band bottom. (0/−1) lies 2.73 eV above the valence-band top and 1.63 eV below the conduction-band bottom. (−1/−3) lies 3.74 eV above the valence-band top and 0.62 eV below the conduction-band bottom. It takes more than one electron at once (negative U), and there the charge −2 lies 0.16 eV higher.", "Counting from the valence-band top, the study from r²SCAN's energies, in the same gap, has (+3/+2) at 0.88 eV; (+2/+1) at 1.19 eV; (+1/0) at 2.53 eV; (0/−1) at 2.93 eV; (−1/−3) at 3.80 eV.", "At a charge of +3, it has 4 O at 1.65 Å, where Al had 4 O at 1.78 Å. At a charge of +2, with one unpaired electron and 89% of the atoms' spin on one Cr, it has 4 O at 1.71 Å, where Al had 4 O at 1.78 Å. At a charge of +1, with two unpaired electrons and 95% of the atoms' spin on one Cr, it has 4 O at 1.78 Å, where Al had 4 O at 1.78 Å. At a charge of 0, with three unpaired electrons and 96% of the atoms' spin on one Cr, it has 4 O at 1.88 Å, where Al had 4 O at 1.78 Å. At a charge of −1, with four unpaired electrons and 96% of the atoms' spin on one Cr, it has 4 O at 1.94 to 2.17 Å, where Al had 4 O at 1.78 Å, and lies 0.3 Å off the site.", "At a charge of +3, HSE06 leaves a force of 0.8 eV/Å, net of any in the perfect cell, on an atom, so that state might gain up to some tenths of an eV by relaxing.", "In the study in r²SCAN, the last electron at a charge of −3 is bound hardly more deeply, if at all, than one that traps itself in the perfect crystal, which gains 0.66 eV with its self-interaction avoided. So it may belong or pass to the host, and that charge may not be stable. In such a compound of Bi, HSE06's gap may be too wide as well as too narrow, and the levels' depths err with it.", "The remaining notes are on the crystal's structure and ground state.", "The ground state's band edges weren't searched for again with spin–orbit coupling, so its gap with that may be too wide.", "Without spin–orbit coupling, a wide gap in r²SCAN of an oxide of Bi is typically within about 10% of the measured edge of absorption."]}, "run_times": {"this_property": ["Our DFT code, r²SCAN single point (80 atoms, 3×3×3 k-mesh): 10 s on 16 vCPUs (AMD EPYC).", "Our DFT code, HSE06 single point (80 atoms, 2×2×2 k-mesh): 2.2 min on 32 vCPUs (AMD EPYC).", "Our DFT code, r²SCAN single point with band energies (80 atoms, 3×3×3 k-mesh, bands at 4 k-points): 12 s on 16 vCPUs (AMD EPYC).", "Our DFT code, r²SCAN DFPT Γ-point phonons, permittivity and Born charges with their ground state (80 atoms, 3×3×3 k-mesh, further k-points of its own for the field's response): 4.6 min on 16 vCPUs (AMD EPYC).", "pydefect, finite-size charge corrections, 44 runs: 1 to 4 s each on 4 vCPUs, summing to 1.7 min.", "Its runs, timed or not, include those on the perfect crystal, and the semilocal search for the defect's structures."]}}